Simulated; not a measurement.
{"formula": "Zr5CAs3", "space_group": "P6_3/mcm", "property": "electric field gradients and quadrupole couplings", "method": {"name": "r²SCAN", "program": "dft", "known_error": "In our tests on 74 crystals, 83 quadrupole couplings of various elements lay typically 10% from the measured ones, and within 25% four times in five, though small ones can be far off."}, "notes": ["The gradients are for atoms at rest. Vzz is the tensor's principal value of largest size. A coupling is the size of eQVzz/h, for the isotope's tabulated quadrupole moment Q (Stone, IAEA, INDC(NDS)-0833, 2021). A site's number counts its element's sites in the structure's order."], "caution": "Some of these results are doubtful; see the notes after them.", "structure": {"cell": {"a": 7.947, "c": 5.732}, "sites": [["Zr", "4d", "1/3", "2/3", 0], ["Zr", "6g", 0.232, 0, 0.25], ["C", "2b", 0, 0, 0], ["As", "6g", 0.5974, 0, 0.25]], "relaxed_in": "r²SCAN", "starting_structure": "a guess, made by putting other elements into another crystal's structure, and relaxing or resizing it with learned potentials"}, "values": {"sites": {"Zr1": {"Vzz_1e21_V_per_m2": 0.06, "asymmetry": 0.0, "isotope": "91Zr", "quadrupole_coupling_size_MHz": 0.27, "highest_NQR_line_MHz": 0.081}, "Zr2": {"Vzz_1e21_V_per_m2": -5.52, "asymmetry": 0.84, "isotope": "91Zr", "quadrupole_coupling_size_MHz": 23.5, "highest_NQR_line_MHz": 6.38}, "C": {"Vzz_1e21_V_per_m2": -0.73, "asymmetry": 0.0}, "As": {"Vzz_1e21_V_per_m2": 8.15, "asymmetry": 0.69, "Vzz_axis": "along c", "isotope": "75As", "quadrupole_coupling_size_MHz": 61.3, "highest_NQR_line_MHz": 33.0}}}, "ground_state": {"method": "r²SCAN", "program": "dft", "energy_above_hull_meV_per_atom": 56, "magnetic_order": "none"}, "notes_on_the_results": {"notes": ["By Löwdin's projections, As's p orbital along the axis of Vzz holds 1.22 electrons, and the two across it 1.28 each on average. These counts move charge from anions to cations, so they compare only between sites with like neighbours, and to about 0.03 electron. In our tests an imbalance of under 0.2 electron followed the gradient poorly.", "At Zr1, Zr2 and C, a coarser mesh of k-points may change the gradient by up to a quarter, or by 0.04 × 10²¹ V/m² where it is small.", "Where the asymmetry is near 1, Vzz's sign and axis say little."]}, "run_times": {"this_property": ["r²SCAN single point with electric field gradients, 2 runs (18 atoms): 14 s (704 k-points) and 16 s (441 k-points) on 16 vCPUs (Intel Xeon).", "r²SCAN single point (18 atoms, 441 k-points): 10 s on 16 vCPUs (AMD EPYC).", "Together these used 11 vCPU-minutes."]}}